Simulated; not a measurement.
{"formula": "La2TiVO6", "space_group": "P2_1/c", "property": "surface energy and band edges", "of": {"face": "(0 0 1)", "terminations": ["2 O, with TiV at 0.34 Å beneath it as cut", "La2O2, with 2 O at 1.64 Å beneath it as cut"]}, "method": {"name": "r²SCAN+U (U = 1.4 eV on Ti and 1 eV on V) on a slab", "program": "dft"}, "notes": ["The cut breaks 19.1 La–O (2.44 to 2.79 Å), 3.2 Ti–O (1.97 Å) and 3.2 V–O (2.09 Å) bonds per nm², for the two new faces together.", "The slab's two sides differ, so its energy and stress are their means, and any pair of numbers is in the order of the terminations.", "With a U, the d or f electrons at a face may have several states, and no other was sought.", "The slab is bare and stoichiometric. A learned potential (PET-OMat) chose its cut.", "The remaining notes are on the crystal's structure and ground state.", "In our tests on oxides, the gap in r²SCAN with a U missed measured ones by 0.5 eV on average, and was about as often too wide as too narrow.", "r²SCAN+U can choose the wrong magnetic order, or give one to a crystal that really has none."], "caution": "Some of these results are doubtful; see the notes after them.", "structure": {"cell": {"a": 5.577, "b": 5.636, "c": 9.668, "beta": 125.15}, "sites": [["La", "4e", 0.2431, 0.0389, 0.7506], ["Ti", "2a", 0, 0, 0], ["V", "2d", 0.5, 0, 0.5], ["O", "4e", 0.1579, 0.2184, 0.4562], ["O", "4e", 0.2396, 0.7032, 0.4586], ["O", "4e", 0.3223, 0.0203, 0.2419]], "relaxed_in": "r²SCAN+U (U = 1.4 eV on Ti and 1 eV on V)", "starting_structure": "a calculated one from the Alexandria database", "slab": {"atoms": 60, "thickness_A": 23.7, "surface_cell": {"a": 5.58, "b": 5.64, "gamma": 90.0}}}, "values": {"mean_surface_energy_J_per_m2": null, "ionisation_energy_eV": null, "electron_affinity_eV": null}, "ground_state": {"method": "r²SCAN+U", "program": "dft", "energy_above_hull_meV_per_atom": 0, "magnetic_order": "antiferromagnetic"}, "notes_on_the_results": {"notes": ["As cut, the slab has an electric field inside, from a polar cut or from charge that passes between its sides, and it wasn't relaxed. Another termination of this face needn't have one. Such a field tilts a slab's levels, and makes its energy depend on its thickness. So its figures are unreliable, and none is given as a value.", "The remaining notes are on the crystal's structure and ground state.", "The lowest calculated mixture of competing phases rests on the fitted energy of V, with which that metal's compounds are usually off by 0.1 eV for each of its atoms, and seldom by over 0.3. Alloys and other metal-rich compounds of V are left out in r²SCAN+U, and one of them might lower the mixture."], "on_the_method": {"known_error": "None applies, since it gives no value."}}, "run_times": {"this_property": ["The learned potential PET-OMat, first guess at the structure, which DFT may not use (20 atoms): 10 s on 4 vCPUs (AMD EPYC).", "The learned potential PET-OMat, screening and relaxations of candidate slabs, 4 runs (at most 96 atoms): from 79 s (1 face) to 6.5 min (14 faces) on 16 vCPUs, summing to 11 min.", "r²SCAN+U relaxation in a fixed cell, 7 runs (spin-polarised, cell with vacuum): from 88 s (40 atoms, 9 k-points, 6 steps) to 17 min (60 atoms, 49 k-points, 7 steps) on 16 vCPUs (Intel Xeon), summing to 43 min.", "r²SCAN+U single point, 15 runs (spin-polarised): from 17 s (20 atoms, 60 k-points) to 29 min (60 atoms, 100 k-points, cell with vacuum) on 16 vCPUs, summing to 79 min.", "r²SCAN+U single point with band energies, 3 runs (spin-polarised): from 21 s (20 atoms, 36 k-points, bands at 1 k-point) to 6.3 min (60 atoms, 12 k-points, bands at 29 k-points, cell with vacuum) on 16 vCPUs (Intel Xeon), summing to 11 min.", "HSE06 single point with band energies (20 atoms, 36 k-points, bands at 6 k-points, spin-polarised): 99 s on 16 vCPUs (Intel Xeon).", "HSE06 single point, 3 runs (40 atoms, spin-polarised, cell with vacuum): from 3.9 min (6 k-points) to 18 min (16 k-points) on 16 vCPUs (Intel Xeon), summing to 26 min.", "Together these used 46 vCPU-hours.", "These runs were for 4 cuts of its faces together."]}}